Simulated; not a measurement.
{"formula": "Ta2Cr3Ge", "space_group": "R-3m", "property": "Bader charges", "method": {"name": "r²SCAN, with Bader's analysis of the density", "program": "our DFT code", "known_error": "In our tests on over 100 crystals, our DFT code's and VASP's mean charges of an element differed by 0.01 e in the median, and by about 0.3 e at most, in perchlorates, where our DFT code's match a calculation with all the electrons."}, "notes": ["A Bader charge is not an oxidation state: in a salt it's usually smaller, and in an alloy it also counts how the atoms share the space.", "Our own script averages the atoms' charges, and gives any maximum of the density on a bond between two like atoms of a non-metal or metalloid to those atoms.", "Electrons between the atoms, as in an electride, count as an atom's unless the density has a maximum there.", "The values leave out spin–orbit coupling.", "The remaining notes are on the crystal's structure and ground state.", "r²SCAN puts the magnetic metals Cr, Fe and Co too low in energy beside many of their compounds, so one that has been made can seem unstable, most of all where that element is among its competing phases."], "caution": "The crystal's structure or ground state is in some doubt; see the notes after the results.", "values": {"mean_charges_e": {"Ta": 0.69, "Cr": -0.1, "Ge": -1.07}, "mean_basin_volumes_Å3": {"Ta": 15.5, "Cr": 12.2, "Ge": 15.9}}, "structure": {"cell": {"a": 4.844, "c": 12.321}, "sites": [["Ta", "6c", 0, 0, 0.378], ["Cr", "9d", 0.5, 0, 0.5], ["Ge", "3a", 0, 0, 0]], "relaxed_in": "r²SCAN", "starting_structure": "a calculated one from the Alexandria database"}, "ground_state": {"method": "r²SCAN", "program": "our DFT code", "energy_above_hull_meV_per_atom": 64, "magnetic_order": "none"}, "notes_on_the_results": {"notes": ["The remaining notes are on the crystal's structure and ground state.", "Another structure of this formula, one built by analogy with a form of Ta₂V₃Ge, in space group P6_3/mmc, lies 31 meV per atom below the crystal."]}, "run_times": {"this_property": ["Our DFT code, r²SCAN single point with Bader charges (6 atoms, 10×10×10 k-mesh): 22 s on 4 vCPUs (Intel Xeon)."]}}